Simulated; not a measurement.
{"formula": "K3Cu3Nb2Se8", "space_group": "C2/c", "property": "relaxed structure and formation energy", "method": {"name": "r²SCAN+rVV10", "program": "dft"}, "notes": ["A learned potential took the relaxation's first steps, and DFT finished it. No distortion of lower symmetry was looked for, except any that an order of spins or orbitals brings, so the crystal may be unstable against one.", "The hull is built from a list of measured and predicted phases of these elements, in the same method. Most of those were relaxed by a learned potential and then loosely by DFT, which in a few left the potential's cell as it was.", "In our tests the cohesive energies of 22 transition metals missed by 0.4 eV per atom on average, and a compound carries its elements' errors in proportion.", "A label such as K1 counts that element's sites, in the structure's order.", "The formation energy is relative to bcc K, fcc Cu, bcc Nb and trigonal Se.", "Our list of phases has no other structure of this formula, so none was compared.", "r²SCAN+rVV10 puts Cu's and Ag's filled d levels too high, so such a compound's gap is typically 0.6 to 1.1 eV too narrow, and can close."], "structure": {"cell": {"a": 24.044, "b": 5.671, "c": 14.856, "beta": 122.11}, "sites": [["K", "4a", 0, 0, 0], ["K", "8f", 0.1861, 0.4775, 0.0885], ["Cu", "4e", 0, 0.7375, 0.25], ["Cu", "8f", 0.1236, 0.2316, 0.28], ["Nb", "8f", 0.1267, 0.2689, 0.7807], ["Se", "8f", 0.0338, 0.4886, 0.154], ["Se", "8f", 0.093, 0.0251, 0.8786], ["Se", "8f", 0.1595, 0.0152, 0.686], ["Se", "8f", 0.2163, 0.479, 0.3973]], "relaxed_in": "r²SCAN+rVV10", "before_relaxation": {"source": "a calculated one from the Materials Project", "space_group": "C2/c", "cell": {"a": 24.478, "b": 5.717, "c": 15.023, "beta": 121.05}, "sites": [["K", "4a", 0, 0, 0], ["K", "8f", 0.1924, 0.4611, 0.0951], ["Cu", "4e", 0, 0.7242, 0.25], ["Cu", "8f", 0.1224, 0.2193, 0.2792], ["Nb", "8f", 0.1247, 0.281, 0.7787], ["Se", "8f", 0.0349, 0.4763, 0.1566], ["Se", "8f", 0.0905, 0.0382, 0.8748], ["Se", "8f", 0.1569, 0.0272, 0.6841], ["Se", "8f", 0.2121, 0.4685, 0.3931]]}}, "values": {"formation_energy_eV_per_atom": -0.964, "energy_above_hull_meV_per_atom": 0, "cohesive_energy_eV_per_atom": 4.11, "band_gap_eV": 1.77, "gap_is_direct": false, "least_direct_gap_eV": 1.88, "density_g_per_cm3": 4.36, "volume_Å3_per_atom": 26.81, "magnetic_order": "none", "dimensions_of_bonding": 3, "is_polar": false, "nearest_neighbours_Å": {"Nb–Se": 2.39, "Cu–Se": 2.42, "K–Se": 3.29}, "neighbours": {"K1": "8 Se at 3.33 to 3.54 Å [KSe₈ cube]", "K2": "8 Se at 3.29 to 4.12 Å, 3 Nb (1 at 4.07, 1 at 4.08 and 1 at 4.17 Å) and 2 Cu at 4.10 and 4.16 Å [2 more Se at 4.25 to 4.26 Å]", "Cu1 and Cu2": "4 Se at 2.42 to 2.45 Å and 2 Nb at 2.83 to 2.84 Å [CuSe₄ tetrahedron, angles 106 to 113°]", "Nb": "4 Se (1 at 2.39, 1 at 2.42 and 2 at 2.44 Å) and 3 Cu (2 at 2.83 and 1 at 2.84 Å) [NbSe₄ tetrahedron]", "Se1": "2 Cu at 2.43 and 2.45 Å, 1 Nb at 2.44 Å and 2 K at 3.40 and 3.51 Å", "Se2": "2 Cu at 2.43 and 2.44 Å, 1 Nb at 2.44 Å and 3 K (1 at 3.54, 1 at 3.73 and 1 at 4.12 Å)", "Se3": "1 Nb at 2.42 Å, 1 Cu at 2.44 Å (Nb–Se–Cu 72°) and 4 K (1 at 3.33, 1 at 3.36 and 2 at 3.43 Å)", "Se4": "1 Nb at 2.39 Å, 1 Cu at 2.42 Å (Nb–Se–Cu 72°) and 3 K (1 at 3.29, 1 at 3.61 and 1 at 3.62 Å)"}, "shortest_distances_of_other_pairs_Å": {"K–Cu": 3.84, "Cu–Cu": 3.93, "K–Nb": 3.94}, "lowest_mixture_of_other_formulas": [{"formula": "KCu2NbSe4", "space_group": "Ama2", "share_of_atoms": 0.5, "formation_energy_eV_per_atom": -0.838, "structure_is_from": "the Materials Project"}, {"formula": "K2CuNbSe4", "space_group": "Fddd", "share_of_atoms": 0.5, "formation_energy_eV_per_atom": -1.086, "structure_is_from": "the Materials Project"}], "energy_above_that_mixture_meV_per_atom": -2}, "notes_on_the_results": {"notes": ["Through its 4 Se, Cu1 shares edges with 2 Nb, and corners with 4 Cu (Cu–Se–Cu 108 to 109°). Through its 4 Se, Cu2 shares edges with 2 Nb, and corners with 2 Cu (Cu–Se–Cu 108 to 109°). Through its 4 Se, Nb shares edges with 3 Cu. That count leaves out K.", "The relaxed crystal is itself among the listed phases, one from the Materials Project, and the Materials Project or the COD lists a sample in its space group.", "No moments survive from a start with parallel spins.", "The band gap is indirect, from the zone-boundary point k = (0.5, 0.5, 0) to a point near k = (0.44, 0, −0.56). The least direct gap lies at the zone-boundary point k = (0.5, 0.5, 0). Here k is in the reciprocal axes of the conventional cell."], "on_the_method": {"known_error": "On compounds with a large volume per atom in our tests, it missed measured formation enthalpies by 0.06 eV per atom and volumes by 1.7% on average. Its competing phases and elements may have used any of our builds. Put on one zero, their energies agreed within 0.13 meV per atom in nine of ten, but about one magnetic run in fifty ended in another state."}}, "run_times": {"relaxation_and_ground_state": ["The learned potential PET-MAD, first guess at the structure, which DFT may not use (32 atoms): 10 s on 4 vCPUs (AMD EPYC).", "r²SCAN+rVV10 single point, 2 runs (32 atoms): 53 s (16 k-points, spin-polarised) and 88 s (54 k-points) on 4 vCPUs (Intel Xeon 6975P-C).", "r²SCAN+rVV10 relaxation (32 atoms, 16 k-points, 6 steps): 74 s on 4 vCPUs (Intel Xeon 6975P-C).", "r²SCAN+rVV10 single point with band energies (32 atoms, 16 k-points, bands at 61 k-points): 61 s on 16 vCPUs (Intel Xeon Platinum 8488C).", "r²SCAN+rVV10 single point with band energies, 2 runs (32 atoms, 16 k-points): 53 s (bands at 15 k-points) and 2.8 min (bands at 43 k-points) on 4 vCPUs (Intel Xeon).", "Together these used 46 vCPU-minutes."]}}